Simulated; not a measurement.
{"formula": "WNi6Pt5", "space_group": "Immm", "property": "plasma frequency and Fermi velocity", "method": {"name": "r²SCAN", "program": "The DFT code and BoltzTraP2 26.3.1", "known_error": "In our tests on 28 metals, its plasma frequencies missed the measured ones by 13% in the median and were mostly too high, most of all in the magnets Fe and FeSn, at 1.7 and 2.6 times the measured."}, "notes": ["BoltzTraP2 interpolated the bands from 4246 irreducible k-points. The sums over the Fermi surface are at 300 K, without spin–orbit coupling. The plasma frequency is Drude's, unscreened. All electrons are taken to have one mean free path λ, which isn't calculated. Correlations that make electrons heavier are left out.", "These are the figures of the magnetic order that is given, and can change much with that order."], "caution": "The crystal's structure or ground state is in some doubt; see the notes after the results.", "structure": {"cell": {"a": 3.809, "b": 7.131, "c": 11.457}, "sites": [["W", "2a", 0, 0, 0], ["Ni", "4h", 0, 0.2526, 0.5], ["Ni", "8l", 0, 0.248, 0.1648], ["Pt", "2d", 0.5, 0, 0.5], ["Pt", "4i", 0, 0, 0.3347], ["Pt", "4j", 0.5, 0, 0.1614]], "relaxed_in": "r²SCAN", "starting_structure": "a calculated one from the Alexandria database"}, "values": {"plasma_frequency_eV": 3.64, "rms_fermi_velocity_1e5_m_per_s": 2.78, "resistivity_times_mean_free_path_1e-16_ohm_m2": 12.1, "lowest_plasma_frequency_eV": 3.4, "highest_plasma_frequency_eV": 3.83, "resistivity_times_mean_free_path_along_best_axis_1e-16_ohm_m2": 10.7, "resistivity_times_mean_free_path_along_worst_axis_1e-16_ohm_m2": 14.1, "spin_polarisation_of_current_percent": 0}, "ground_state": {"method": "r²SCAN", "program": "dft", "energy_above_hull_meV_per_atom": 48, "magnetic_order": "ferromagnetic"}, "notes_on_the_results": {"notes": ["The plasma frequency is 3.83 eV along a, 3.69 along b and 3.40 along c, with a root mean square of 3.64.", "The resistivity times λ is 10.7 × 10⁻¹⁶ Ω m² along a, 11.8 along b and 14.1 along c, with a harmonic mean of 12.1.", "The mean plasma frequency is 2.58 eV for the majority spin and 2.57 eV for the minority spin, which add in squares. In these sums the two spins have 0.26 and 0.59 states per eV and atom, with root-mean-square velocities of 3.57 and 2.35 × 10⁵ m/s. With one relaxation time, the current's spin polarisation is 0%.", "The remaining notes are on the crystal's structure and ground state.", "DFT often gives a metal weak moments that the real one lacks, so this one's may not be real."]}, "run_times": {"this_property": ["r²SCAN single point with band energies, 23 runs (12 atoms, 540 k-points, spin-polarised): from 25 s (bands at 280 k-points) to 3.0 min (bands at 386 k-points) on 16 vCPUs, summing to 32 min.", "BoltzTraP2, band interpolation and Boltzmann transport, 4 runs (12 atoms): from 7 s (21 bands, 98 irreducible k-points) to 19 s (22 bands, 1,513 irreducible k-points) on 4 vCPUs (AMD EPYC), summing to 42 s.", "BoltzTraP2, band interpolation and Boltzmann transport (12 atoms, 22 bands, 4,246 irreducible k-points): 65 s on 32 vCPUs (AMD EPYC).", "Together these used 9.2 vCPU-hours."]}}